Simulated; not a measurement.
{"formula": "PmInSnBr6", "space_group": "P-31c", "property": "band gap", "method": {"name": "HSE06, without phonons or spin–orbit coupling, but for the values that name the coupling", "program": "our DFT code", "known_error": "In our tests on six semiconductors with 4f electrons in the core, HSE06's gap was narrower than the measured one, mostly an edge of absorption, by 0.35 eV on average and by up to 0.6."}, "notes": ["HSE06's band edges were sought on its k-mesh, at points where the ground state's bands lie at or near their edges, and where its own levels pointed to a narrower gap. So a place that symmetry doesn't fix is usually taken from those bands, and is only rough.", "Real 4f levels can lie within the gap, and absorb light below it.", "Coordinates of k are in the reciprocal axes of the conventional cell.", "The remaining notes are on the crystal's structure and ground state.", "Pm is calculated as trivalent, with its 4f electrons held in the core, so their moment and levels are left out. Its PAW file is pslibrary's, regenerated with an added f projector that was set by agreement with VASP.", "The ground state's values with spin–orbit coupling are our DFT code's without it, plus the changes that VASP finds in r²SCAN, since our DFT code can't add it with our PAW files that hold 4f electrons in the core."], "structure": {"cell": {"a": 7.546, "c": 13.448}, "sites": [["Pm", "2c", "1/3", "2/3", 0.25], ["In", "2b", 0, 0, 0], ["Sn", "2d", "2/3", "1/3", 0.25], ["Br", "12i", 0.0089, 0.3689, 0.1271]], "relaxed_in": "r²SCAN+rVV10", "starting_structure": "a calculated one from the Alexandria database"}, "values": {"band_gap_eV": 3.3, "gap_type": "indirect", "valence_top_at": "Γ", "conduction_bottom_at": "near k = (0.36, 0.27, 0.11)", "least_direct_gap_eV": 3.42, "least_direct_gap_at": "Γ", "band_gap_with_spin_orbit_eV": 3.23, "least_direct_gap_with_spin_orbit_eV": 3.28}, "ground_state": {"method": "r²SCAN+rVV10", "program": "our DFT code", "energy_above_hull_meV_per_atom": 61, "band_gap_eV": 2.85, "band_gap_with_spin_orbit_eV": 2.78, "magnetic_order_without_4f_moments": "none"}, "notes_on_the_results": {"notes": ["The gap with spin–orbit coupling is HSE06's, less the 0.07 eV that the coupling takes from the gap in VASP's r²SCAN on this structure. That is only an estimate. The least direct gap with it is estimated in the same way. The coupling can't be added in our DFT code, since our PAW files with 4f electrons in the core are only scalar-relativistic."]}, "run_times": {"this_property": ["Our DFT code, HSE06 single point with band energies (18 atoms, 18 k-points, bands at 3 k-points): 97 s on 32 vCPUs (Intel Xeon)."]}}